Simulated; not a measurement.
{"formula": "NiMn3O8", "space_group": "R-3m", "property": "effective masses", "method": {"name": "r²SCAN+U without spin–orbit coupling or phonons, as the bare bands' conductivity masses, averaged over each edge's carriers at 300 K", "program": "The DFT code and BoltzTraP2 26.3.1"}, "notes": ["A carrier's mass is the harmonic mean over directions.", "The distance to the next band is the least at one k-point, among the states within 0.1 eV of the edge.", "The moments are held in their order, which a real crystal may have lost at 300 K. Another order, even of nearly the same energy, can halve or double a heavy mass.", "These masses can depend strongly on the U, and with the same U two codes differed by a quarter in one of our tests. Real carriers in such a crystal may hop as small polarons, which are left out.", "The remaining notes are on the crystal's structure and ground state.", "In our tests on oxides, the gap in r²SCAN with a U missed measured ones by 0.5 eV on average, and was about as often too wide as too narrow.", "r²SCAN+U can choose the wrong magnetic order, or give one to a crystal that really has none."], "caution": "Some of these results are doubtful; see the notes after them.", "structure": {"cell": {"a": 5.706, "c": 13.668}, "sites": [["Ni", "3a", 0, 0, 0], ["Mn", "9d", 0.5, 0, 0.5], ["O", "6c", 0, 0, 0.2373], ["O", "18h", 0.1468, 0.8532, 0.0866]], "relaxed_in": "r²SCAN+U (U = 2.4 eV on Ni and 1.7 eV on Mn)", "starting_structure": "a calculated one from the Alexandria database"}, "values": {"electron_mass_mₑ": 1.4, "electron_masses_by_direction_mₑ": {"in the ab plane": 2.0, "along c": 0.94}, "electron_density_of_states_mass_mₑ": 3.0, "effective_density_of_conduction_states_at_300_K_per_cm3": 1.3e+20, "distance_to_the_next_conduction_band_of_its_spin_eV": 0.16, "hole_mass_mₑ": 5.3, "hole_masses_by_direction_mₑ": {"in the ab plane": 4.8, "along c": 6.8}, "hole_density_of_states_mass_mₑ": 14, "effective_density_of_valence_states_at_300_K_per_cm3": 1.3e+21, "distance_to_the_next_valence_band_of_its_spin_eV": 0.0}, "ground_state": {"method": "r²SCAN+U", "program": "dft", "energy_above_hull_meV_per_atom": 122, "magnetic_order": "antiferromagnetic"}, "notes_on_the_results": {"notes": ["The magnetic cell is twice as large as the crystal's primitive cell. That folds the bands, so the next band can be the same one, brought from another wavevector.", "The remaining notes are on the crystal's structure and ground state.", "Another structure of this formula, one from the Materials Project in space group R-3m too but with its atoms arranged differently, lies 9 meV per atom below the crystal."], "on_the_method": {"known_error": "We have no test on magnets or on bands as narrow as its holes', whose masses depend strongly on the functional and the U, and whose real carriers often hop as small polarons."}}, "run_times": {"this_property": ["r²SCAN+U single point with band energies, 6 runs (24 atoms, 200 k-points, spin-polarised): from 11 s (bands at 32 k-points) to 3.3 min (bands at 320 k-points) on 16 vCPUs, summing to 7.7 min.", "BoltzTraP2, band interpolation and Boltzmann transport (24 atoms, 20 bands, 319 irreducible k-points): 8 s on 4 vCPUs (AMD EPYC).", "Together these used 2.0 vCPU-hours."]}}